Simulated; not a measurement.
{"formula": "Ca2NiPtO6", "space_group": "P2_1/c", "property": "phonon spectrum", "method": {"name": "harmonic phonons by finite displacements in r²SCAN+U", "program": "The DFT code for the forces and phonopy 4.13 for the interpolation, with our own scripts for the force constants and sums", "known_error": "In our tests on crystals that r²SCAN makes magnetic metals, the highest optical frequency at Γ, without any longitudinal shift, was typically 4% from the measured one and at worst 19% (12 crystals), but it gave a stable ferromagnet (hcp Co) a large imaginary mode in two programs."}, "notes": ["The force constants are from frozen waves at 8 distinct wavevectors, on a superlattice that is at least 10 Å across.", "The electrons are smeared by 0.15 eV, which weakens any anomaly that comes from the Fermi surface.", "The sums over the modes are given whether or not the crystal survives to each temperature, and leave out anharmonicity, thermal expansion, the electrons' part and the spins' part.", "The forces are those of its calculated ferrimagnetic order at 0 K.", "The k-points can move a metal's low modes far: in our tests a denser mesh raised one by half in one metal, and made a large imaginary one real in another.", "An instability that the Fermi surface causes between the calculated wavevectors could be missed, as could a weak one to a uniform strain.", "The Debye temperature is that of a Debye spectrum with the same mean frequency, and can lie far from the usual one, which rests on the sound waves.", "The dispersion's lines are in the reciprocal axes of the conventional cell, and run from Γ up to the wave that doubles the primitive cell. A point with * is interpolated, which is least sure for the lowest branches, and can make a real mode imaginary.", "Wavevectors q are in the reciprocal axes of the conventional cell.", "The values leave out spin–orbit coupling.", "The remaining notes are on the crystal's structure and ground state.", "The magnetic orders were compared without spin–orbit coupling, which is strong on Pt, and can change which is lowest.", "r²SCAN+U can choose the wrong magnetic order, or give one to a crystal that really has none."], "caution": "Some of these results are doubtful; see the notes after them.", "structure": {"cell": {"a": 5.353, "b": 5.567, "c": 9.282, "beta": 124.97}, "sites": [["Ca", "4e", 0.2321, 0.0638, 0.7483], ["Ni", "2a", 0, 0, 0], ["Pt", "2d", 0.5, 0, 0.5], ["O", "4e", 0.1517, 0.1945, 0.4509], ["O", "4e", 0.2591, 0.7061, 0.4481], ["O", "4e", 0.3524, 0.0299, 0.2526]], "relaxed_in": "r²SCAN+U (U = 2.4 eV on Ni)", "starting_structure": "a calculated one from the Alexandria database"}, "values": {"has_imaginary_modes": false, "highest_frequency_cm-1": 611, "optical_frequencies_at_gamma_cm-1": [88, 108, 138, 146, 161, 163, 164, 175, 181, 183, 184, 199, 199, 204, 208, 211, 222, 227, 228, 231, 232, 245, 249, 252, 256, 262, 279, 291, 293, 303, 325, 333, 349, 370, 375, 395, 412, 425, 426, 427, 433, 437, 441, 451, 462, 467, 508, 509, 535, 572, 572, 581, 583, 586, 594, 601, 608], "frequencies_at_zone_boundary_cm-1": {"q = (0, 0, 1/2)": [61, 61, 74, 74, 112, 112, 143, 143, 166, 166, 181, 181, 184, 184, 194, 194, 196, 196, 211, 211, 217, 217, 234, 234, 251, 251, 266, 266, 272, 272, 289, 289, 319, 319, 341, 341, 372, 372, 405, 405, 422, 422, 434, 434, 438, 438, 446, 446, 491, 491, 540, 540, 568, 568, 573, 573, 583, 583, 605, 605], "q = (1/2, 0, 0)": [64, 81, 87, 102, 107, 107, 113, 113, 131, 150, 161, 164, 194, 198, 201, 204, 205, 206, 215, 216, 225, 228, 237, 238, 246, 256, 262, 264, 270, 275, 285, 289, 331, 332, 334, 340, 379, 388, 393, 395, 415, 422, 423, 433, 444, 452, 452, 460, 523, 530, 538, 543, 546, 551, 551, 553, 595, 598, 609, 610], "q = (0, 1/2, 0)": [70, 70, 96, 96, 111, 111, 135, 135, 150, 150, 169, 169, 173, 173, 184, 184, 197, 197, 219, 219, 234, 234, 238, 238, 249, 249, 259, 259, 268, 268, 306, 306, 323, 323, 346, 346, 378, 378, 400, 400, 416, 416, 430, 430, 438, 438, 459, 459, 506, 506, 527, 527, 546, 546, 565, 565, 600, 600, 606, 606], "q = (0, 1/2, 1/2)": [72, 72, 90, 90, 110, 110, 118, 118, 139, 139, 163, 163, 196, 196, 200, 200, 206, 206, 225, 225, 225, 225, 239, 239, 246, 246, 250, 250, 274, 274, 307, 307, 332, 332, 346, 346, 383, 383, 387, 387, 421, 421, 434, 434, 443, 443, 446, 446, 516, 516, 539, 539, 548, 548, 550, 550, 592, 592, 609, 609], "q = (1/2, 0, 1/2)": [74, 74, 84, 84, 106, 106, 126, 126, 149, 149, 164, 164, 178, 178, 189, 189, 207, 207, 221, 221, 232, 232, 240, 240, 246, 246, 262, 262, 267, 267, 287, 287, 327, 327, 338, 338, 376, 376, 400, 400, 411, 411, 434, 434, 453, 453, 455, 455, 522, 522, 527, 527, 541, 541, 573, 573, 596, 596, 609, 609], "q = (1/2, 1/2, 1/2)": [84, 84, 95, 95, 138, 138, 139, 139, 145, 145, 155, 155, 161, 161, 169, 169, 181, 181, 199, 199, 219, 219, 239, 239, 243, 243, 274, 274, 284, 284, 319, 319, 324, 324, 345, 345, 372, 372, 401, 401, 415, 415, 442, 442, 448, 448, 462, 462, 497, 497, 518, 518, 577, 577, 580, 580, 588, 588, 605, 605], "q = (1/2, 1/2, 0)": [90, 90, 101, 101, 111, 111, 126, 126, 129, 129, 151, 151, 172, 172, 173, 173, 197, 197, 218, 218, 228, 228, 236, 236, 253, 253, 265, 265, 283, 283, 306, 306, 324, 324, 334, 334, 375, 375, 399, 399, 421, 421, 438, 438, 450, 450, 458, 458, 502, 502, 517, 517, 578, 578, 580, 580, 587, 587, 598, 598]}, "dispersion_cm-1": {"(ζ, 0, 0)": {"ζ = 0": [0, 0, 0, 88, 108, 138, 146, 161, 163, 164, 175, 181, 183, 184, 199, 199, 204, 208, 211, 222, 227, 228, 231, 232, 245, 249, 252, 256, 263, 279, 291, 293, 303, 325, 333, 349, 370, 375, 395, 412, 425, 426, 427, 433, 437, 441, 451, 462, 467, 508, 509, 535, 572, 572, 581, 583, 586, 594, 601, 608], "ζ = 1/4*": [51, 58, 89, 93, 102, 115, 136, 147, 149, 157, 165, 168, 178, 182, 186, 199, 202, 207, 216, 222, 229, 230, 238, 247, 251, 257, 259, 260, 265, 265, 286, 294, 316, 326, 340, 345, 369, 376, 403, 404, 410, 421, 432, 435, 439, 448, 452, 458, 491, 515, 527, 540, 557, 564, 568, 574, 590, 596, 603, 610], "ζ = 1/2": [64, 81, 87, 102, 107, 107, 113, 113, 131, 150, 161, 164, 194, 198, 201, 204, 205, 206, 215, 216, 225, 228, 237, 238, 246, 256, 262, 264, 270, 275, 285, 289, 331, 332, 334, 340, 379, 388, 393, 395, 415, 422, 423, 433, 444, 452, 452, 460, 523, 530, 538, 543, 546, 551, 551, 553, 595, 598, 609, 610]}, "(0, ζ, 0)": {"ζ = 0": [0, 0, 0, 88, 108, 138, 146, 161, 163, 164, 175, 181, 183, 184, 199, 199, 204, 208, 211, 222, 227, 228, 231, 232, 245, 249, 252, 256, 263, 279, 291, 293, 303, 325, 333, 349, 370, 375, 395, 412, 425, 426, 427, 433, 437, 441, 451, 462, 467, 508, 509, 535, 572, 572, 581, 583, 586, 594, 601, 608], "ζ = 1/4*": [36, 51, 83, 89, 104, 125, 139, 142, 148, 169, 172, 173, 181, 184, 188, 195, 201, 203, 215, 223, 226, 229, 229, 239, 243, 247, 257, 261, 269, 276, 296, 301, 307, 327, 341, 347, 372, 380, 391, 411, 417, 424, 429, 430, 436, 440, 455, 460, 483, 509, 513, 531, 564, 566, 570, 573, 593, 597, 602, 607], "ζ = 1/2": [70, 70, 96, 96, 111, 111, 135, 135, 150, 150, 169, 169, 173, 173, 184, 184, 197, 197, 219, 219, 234, 234, 238, 238, 249, 249, 259, 259, 268, 268, 306, 306, 323, 323, 346, 346, 378, 378, 400, 400, 416, 416, 430, 430, 438, 438, 459, 459, 506, 506, 527, 527, 546, 546, 565, 565, 600, 600, 606, 606]}, "(0, 0, ζ)": {"ζ = 0": [0, 0, 0, 88, 108, 138, 146, 161, 163, 164, 175, 181, 183, 184, 199, 199, 204, 208, 211, 222, 227, 228, 231, 232, 245, 249, 252, 256, 263, 279, 291, 293, 303, 325, 333, 349, 370, 375, 395, 412, 425, 426, 427, 433, 437, 441, 451, 462, 467, 508, 509, 535, 572, 572, 581, 583, 586, 594, 601, 608], "ζ = 1/4*": [32, 39, 60, 82, 101, 137, 140, 153, 163, 167, 180, 182, 186, 188, 194, 195, 198, 201, 208, 214, 220, 227, 230, 241, 245, 252, 256, 260, 271, 276, 287, 294, 305, 330, 332, 347, 370, 374, 398, 411, 423, 425, 427, 434, 439, 439, 448, 455, 474, 504, 520, 541, 571, 571, 573, 582, 585, 591, 599, 608], "ζ = 1/2": [61, 61, 74, 74, 112, 112, 143, 143, 166, 166, 181, 181, 184, 184, 194, 194, 196, 196, 211, 211, 217, 217, 234, 234, 251, 251, 266, 266, 272, 272, 289, 289, 319, 319, 341, 341, 372, 372, 405, 405, 422, 422, 434, 434, 438, 438, 446, 446, 491, 491, 540, 540, 568, 568, 573, 573, 583, 583, 605, 605]}}, "density_of_states": {"bin_width_cm-1": 40, "percent_of_modes": [0, 3, 7, 8, 11, 11, 10, 5, 6, 5, 9, 6, 4, 5, 8, 3]}, "mean_frequency_cm-1": 320, "mean_frequency_by_element_cm-1": {"Ca": 210, "Ni": 216, "Pt": 183, "O": 397}, "debye_temperature_of_the_mean_frequency_K": 614, "widest_gap_cm-1": 20, "branch_groups": [{"branches": 36, "range_cm-1": [0, 349], "kinetic_energy_percent": {"O": 38, "Ca": 31, "Ni": 16, "Pt": 15}}, {"branches": 24, "range_cm-1": [369, 611], "kinetic_energy_percent": {"O": 93}}], "zero_point_energy_meV_per_atom": 59.5, "vibrational_free_energy_meV_per_atom": {"50 K": 59, "100 K": 58, "200 K": 49, "298 K": 31, "600 K": -60, "1000 K": -236}, "vibrational_entropy_J_per_K_mol_atoms": {"50 K": 1.1, "100 K": 4.8, "200 K": 13.3, "298 K": 20.6, "600 K": 36.0, "1000 K": 48.3}, "isochoric_heat_capacity_J_per_K_mol_atoms": {"50 K": 2.7, "100 K": 8.3, "200 K": 16.3, "298 K": 20.0, "600 K": 23.5, "1000 K": 24.4}, "isochoric_specific_heat_at_298_K_J_per_g_K": 0.466, "mean_on_site_force_constant_N_per_m": {"Ca": 120, "Ni": 182, "Pt": 624, "O": 168}, "rms_displacement_along_one_axis_at_298_K_Å": {"Ca": 0.087, "Ni": 0.069, "Pt": 0.061, "O": 0.087}, "rms_displacement_along_one_axis_at_0_K_Å": {"Ca": 0.049, "Ni": 0.039, "Pt": 0.027, "O": 0.058}, "rms_displacement_by_axis_at_298_K_Å": {"Ca": {"a": 0.088, "b": 0.083, "c": 0.089}, "Ni": {"a": 0.071, "b": 0.07, "c": 0.068}, "Pt": {"a": 0.063, "b": 0.061, "c": 0.062}, "O": {"a": 0.087, "b": 0.087, "c": 0.088}}}, "ground_state": {"method": "r²SCAN+U", "program": "dft", "energy_above_hull_meV_per_atom": 59, "magnetic_order": "ferrimagnetic"}, "notes_on_the_results": {"notes": ["The zone's boundary is listed only where a wave doubles the cell. The softest mode there has 51% of its kinetic energy on Pt, 22% on O, 17% on Ca and 11% on Ni, and moves the atoms mostly along a.", "It's calculated as a metal, without LO–TO splitting, so if the real crystal has a gap, the top of each band of modes may be too low.", "The remaining notes are on the crystal's structure and ground state.", "The crystal comes out as a metal with its U, which suits insulators: a U favours moments, and an order of charges or orbitals that would open a gap can be missed.", "Spin–orbit coupling takes the ground state's density of states at the Fermi level from 0.42 to 0.33 per eV per atom."]}, "run_times": {"this_property": ["r²SCAN+U single point, 145 runs (spin-polarised): from 27 s (20 atoms, 192 k-points) to 2.6 min (40 atoms, 96 k-points) on 16 vCPUs, summing to 4.3 h.", "phonopy, phonon spectrum and thermal properties from given force constants (20 atoms): 2 s on 4 vCPUs (AMD EPYC).", "phonopy, phonon density of states from given force constants (20 atoms): 2 s on 4 vCPUs (AMD EPYC).", "phonopy, phonon dispersion from given force constants (20 atoms): 2 s on 4 vCPUs (AMD EPYC).", "Together these used 68 vCPU-hours."]}}